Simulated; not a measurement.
{"formula": "LaCo6Sn6", "space_group": "P6/mmm", "property": "magnetic moments under pressure", "method": {"name": "r²SCAN, from cells of slightly less and more volume with the shape and atoms relaxed, at 0 K", "program": "dft", "known_error": "In our tests of r²SCAN on three strongly magnetic metals, the net moment's fall with pressure was within 12% of the measured one in two of them, but three times too small in YFe₂, and in 29 crystals whose d ln m/d ln V was 1 or more, another meta-GGA found no magnetic order in half, and typically differed by a factor of two in the rest."}, "notes": ["The values leave out spin–orbit coupling.", "The remaining notes are on the crystal's structure and ground state.", "r²SCAN puts the magnetic metals Cr, Fe and Co too low in energy beside many of their compounds, so one that has been made can seem unstable, most of all where that element is among its competing phases. r²SCAN puts grey tin, the reference for Sn, about 0.1 eV per atom too far below white tin, the metal (against the real difference in Mehl et al., arXiv:2010.07168). So a metal's formation energy can be about 0.1 eV too high for each Sn atom, as our fit to measured intermetallics also finds, with a wide scatter. That changes its energy above the hull only where elemental Sn is a competing phase.", "r²SCAN can give a metal moments that are too large, or that the real one lacks, and can choose the wrong order."], "caution": "The crystal's structure or ground state is in some doubt; see the notes after the results.", "values": {"log_moment_slope_with_log_volume": 1.03, "hydrostatic_bulk_modulus_GPa": 107}, "structure": {"cell": {"a": 5.46, "c": 8.748}, "sites": [["La", "1a", 0, 0, 0], ["Co", "6i", 0.5, 0, 0.2489], ["Sn", "2c", "1/3", "2/3", 0], ["Sn", "2d", "1/3", "2/3", 0.5], ["Sn", "2e", 0, 0, 0.3409]], "relaxed_in": "r²SCAN", "starting_structure": "a guess, made by putting other elements into a known structure and scaling its cell"}, "ground_state": {"method": "r²SCAN", "program": "dft", "energy_above_hull_meV_per_atom": 171, "magnetic_order": "antiferromagnetic", "kind_of_order_is_decided_in_this_method": false}, "notes_on_the_results": {"notes": ["With 2% less and more volume (steps of 0.02 in ln V), and the shape and atoms relaxed, in the same magnetic order, the pressure changes by +2.24 and −2.03 GPa, which is a bulk modulus of 107 GPa. Each 1% of volume changes a by 0.37% and c by 0.26%.", "The integral of the spin density's size, which is 0.79 μB per atom, changes by −2.09% when squeezed and by +2.02% when stretched, so d ln m/d ln V is 1.03.", "The remaining notes are on the crystal's structure and ground state.", "The magnetic order is undecided, since the lowest states are too close to rank with confidence."]}, "run_times": {"this_property": ["r²SCAN relaxation in a fixed cell, 5 runs (13 atoms, 486 k-points, spin-polarised): from 31 s (1 step) to 98 s (3 steps) on 16 vCPUs (Intel Xeon), summing to 5.1 min."]}}